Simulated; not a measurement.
{"formula": "VO2", "space_group": "C2/c", "property": "infrared spectrum", "method": {"name": "r²SCAN+U (U = 1 eV on V), from the harmonic vibrations at Γ and the Born charges, with those charges from Berry phases, and with the electronic permittivity in HSE06", "program": "dft", "known_error": "In our tests of r²SCAN on 200 measured infrared and Raman lines of 41 crystals, half of the frequencies were within 1.6% and nine in ten within 7%, soft ones worst, but no intensity was compared with a measurement; none of those tests was on a magnet."}, "notes": ["In our tests HSE06's electronic permittivity was 5% below the measured one in MnO, and 7 to 25% below PBEsol+U's in four oxides.", "By symmetry, the optical modes are 13Ag + 14Bg, seen in Raman spectra alone; and 12Au + 12Bu, seen in infrared spectra alone.", "Only a few kinds of bond are examined in naming a mode's motion, so it may also stretch others.", "The lines are at their harmonic, transverse frequencies. Stability away from Γ wasn't calculated. Intensities are areas, averaged over directions and for a mole of the formula as it's written. A relative one has the largest as 100, and is null where symmetry forbids the line. Brackets give the direction of the field that is absorbed. Only the main shares of the kinetic energy are given.", "The remaining notes are on the crystal's structure and ground state.", "r²SCAN+U can choose the wrong magnetic order, or give one to a crystal that really has none.", "A U can give moments to a compound with one d electron that really has none, as it does the metal SrVO₃, and VO₂, whose ions really pair."], "caution": "Some of these results are doubtful; see the notes after them.", "values": {"infrared_active_lines": 24, "strongest_line_cm-1": 565, "its_intensity_km_per_mol": 561, "total_intensity_km_per_mol": 4589, "highest_polar_longitudinal_frequency_cm-1": 875, "lines": [{"frequency_cm-1": 111, "symmetry": "Bg", "relative_intensity": null, "raman_active": true, "kinetic_energy": "V 93%"}, {"frequency_cm-1": 125, "symmetry": "Bu (⊥ b)", "relative_intensity": 30, "raman_active": false, "kinetic_energy": "V 51%, O 49%"}, {"frequency_cm-1": 130, "symmetry": "Au (∥ b)", "relative_intensity": 0, "raman_active": false, "kinetic_energy": "V 66%, O 34%"}, {"frequency_cm-1": 148, "symmetry": "Ag", "relative_intensity": null, "raman_active": true, "kinetic_energy": "V 74%, O 26%"}, {"frequency_cm-1": 169, "symmetry": "Bg", "relative_intensity": null, "raman_active": true, "kinetic_energy": "O 99%"}, {"frequency_cm-1": 178, "symmetry": "Bu (⊥ b)", "relative_intensity": 8, "raman_active": false, "kinetic_energy": "V 71%, O 29%"}, {"frequency_cm-1": 196, "symmetry": "Au (∥ b)", "relative_intensity": 59, "raman_active": false, "kinetic_energy": "O 54%, V 46%"}, {"frequency_cm-1": 212, "symmetry": "Bu (⊥ b)", "relative_intensity": 78, "raman_active": false, "kinetic_energy": "O 72%, V 28%"}, {"frequency_cm-1": 216, "symmetry": "Ag", "relative_intensity": null, "raman_active": true, "kinetic_energy": "V 94%"}, {"frequency_cm-1": 219, "symmetry": "Bg", "relative_intensity": null, "raman_active": true, "kinetic_energy": "V 86%"}, {"frequency_cm-1": 225, "symmetry": "Au (∥ b)", "relative_intensity": 0, "raman_active": false, "kinetic_energy": "O 52%, V 48%"}, {"frequency_cm-1": 247, "symmetry": "Bg", "relative_intensity": null, "raman_active": true, "kinetic_energy": "V 50%, O 50%"}, {"frequency_cm-1": 262, "symmetry": "Bu (⊥ b)", "relative_intensity": 12, "raman_active": false, "kinetic_energy": "V 52%, O 48%"}, {"frequency_cm-1": 263, "symmetry": "Au (∥ b)", "relative_intensity": 19, "raman_active": false, "kinetic_energy": "V 58%, O 42%"}, {"frequency_cm-1": 270, "symmetry": "Ag", "relative_intensity": null, "raman_active": true, "kinetic_energy": "O 72%, V 28%"}, {"frequency_cm-1": 286, "symmetry": "Bu (⊥ b)", "relative_intensity": 43, "raman_active": false, "kinetic_energy": "O 77%, V 23%"}, {"frequency_cm-1": 299, "symmetry": "Bg", "relative_intensity": null, "raman_active": true, "kinetic_energy": "O 82%, V 18%"}, {"frequency_cm-1": 310, "symmetry": "Au (∥ b)", "relative_intensity": 0, "raman_active": false, "kinetic_energy": "O 88%"}, {"frequency_cm-1": 317, "symmetry": "Ag", "relative_intensity": null, "raman_active": true, "kinetic_energy": "O 53%, V 47%"}, {"frequency_cm-1": 319, "symmetry": "Bu (⊥ b)", "relative_intensity": 22, "raman_active": false, "kinetic_energy": "O 87%"}, {"frequency_cm-1": 333, "symmetry": "Bg", "relative_intensity": null, "raman_active": true, "kinetic_energy": "V 61%, O 39%"}, {"frequency_cm-1": 335, "symmetry": "Ag", "relative_intensity": null, "raman_active": true, "kinetic_energy": "O 72%, V 28%"}, {"frequency_cm-1": 350, "symmetry": "Ag", "relative_intensity": null, "raman_active": true, "kinetic_energy": "O 65%, V 35%"}, {"frequency_cm-1": 358, "symmetry": "Au (∥ b)", "relative_intensity": 29, "raman_active": false, "kinetic_energy": "O 82%, V 18%"}, {"frequency_cm-1": 367, "symmetry": "Bg", "relative_intensity": null, "raman_active": true, "kinetic_energy": "V 54%, O 46%"}, {"frequency_cm-1": 377, "symmetry": "Bu (⊥ b)", "relative_intensity": 9, "raman_active": false, "kinetic_energy": "O 65%, V 35%"}, {"frequency_cm-1": 407, "symmetry": "Au (∥ b)", "relative_intensity": 29, "raman_active": false, "kinetic_energy": "O 91%", "motion": "stretches V–O"}, {"frequency_cm-1": 412, "symmetry": "Bg", "relative_intensity": null, "raman_active": true, "kinetic_energy": "O 60%, V 40%"}, {"frequency_cm-1": 417, "symmetry": "Ag", "relative_intensity": null, "raman_active": true, "kinetic_energy": "O 80%, V 20%"}, {"frequency_cm-1": 431, "symmetry": "Ag", "relative_intensity": null, "raman_active": true, "kinetic_energy": "O 84%, V 16%"}, {"frequency_cm-1": 443, "symmetry": "Au (∥ b)", "relative_intensity": 85, "raman_active": false, "kinetic_energy": "O 75%, V 25%", "motion": "stretches V–O"}, {"frequency_cm-1": 458, "symmetry": "Bg", "relative_intensity": null, "raman_active": true, "kinetic_energy": "O 98%"}, {"frequency_cm-1": 460, "symmetry": "Bu (⊥ b)", "relative_intensity": 59, "raman_active": false, "kinetic_energy": "O 73%, V 27%", "motion": "stretches V–O"}, {"frequency_cm-1": 494, "symmetry": "Ag", "relative_intensity": null, "raman_active": true, "kinetic_energy": "O 83%, V 17%", "motion": "stretches V–O"}, {"frequency_cm-1": 502, "symmetry": "Bg", "relative_intensity": null, "raman_active": true, "kinetic_energy": "O 91%", "motion": "stretches V–O"}, {"frequency_cm-1": 524, "symmetry": "Bu (⊥ b)", "relative_intensity": 55, "raman_active": false, "kinetic_energy": "O 80%, V 20%", "motion": "stretches V–O"}, {"frequency_cm-1": 538, "symmetry": "Bg", "relative_intensity": null, "raman_active": true, "kinetic_energy": "O 63%, V 37%", "motion": "stretches V–O"}, {"frequency_cm-1": 562, "symmetry": "Au (∥ b)", "relative_intensity": 19, "raman_active": false, "kinetic_energy": "O 73%, V 27%", "motion": "stretches V–O"}, {"frequency_cm-1": 563, "symmetry": "Ag", "relative_intensity": null, "raman_active": true, "kinetic_energy": "O 94%", "motion": "stretches V–O"}, {"frequency_cm-1": 565, "symmetry": "Bu (⊥ b)", "relative_intensity": 100, "raman_active": false, "kinetic_energy": "O 60%, V 40%", "motion": "stretches V–O"}, {"frequency_cm-1": 572, "symmetry": "Bg", "relative_intensity": null, "raman_active": true, "kinetic_energy": "O 85%, V 15%", "motion": "stretches V–O"}, {"frequency_cm-1": 574, "symmetry": "Ag", "relative_intensity": null, "raman_active": true, "kinetic_energy": "O 81%, V 19%", "motion": "stretches V–O"}, {"frequency_cm-1": 581, "symmetry": "Au (∥ b)", "relative_intensity": 6, "raman_active": false, "kinetic_energy": "O 88%", "motion": "stretches V–O"}, {"frequency_cm-1": 622, "symmetry": "Bu (⊥ b)", "relative_intensity": 86, "raman_active": false, "kinetic_energy": "O 91%", "motion": "stretches V–O"}, {"frequency_cm-1": 661, "symmetry": "Ag", "relative_intensity": null, "raman_active": true, "kinetic_energy": "O 91%", "motion": "stretches V–O"}, {"frequency_cm-1": 688, "symmetry": "Bg", "relative_intensity": null, "raman_active": true, "kinetic_energy": "O 83%, V 17%", "motion": "stretches V–O"}, {"frequency_cm-1": 692, "symmetry": "Au (∥ b)", "relative_intensity": 13, "raman_active": false, "kinetic_energy": "O 99%", "motion": "stretches V–O"}, {"frequency_cm-1": 758, "symmetry": "Bu (⊥ b)", "relative_intensity": 31, "raman_active": false, "kinetic_energy": "O 90%", "motion": "stretches V–O"}, {"frequency_cm-1": 793, "symmetry": "Bg", "relative_intensity": null, "raman_active": true, "kinetic_energy": "O 83%, V 17%", "motion": "stretches V–O"}, {"frequency_cm-1": 798, "symmetry": "Ag", "relative_intensity": null, "raman_active": true, "kinetic_energy": "O 93%", "motion": "stretches V–O"}, {"frequency_cm-1": 806, "symmetry": "Au (∥ b)", "relative_intensity": 24, "raman_active": false, "kinetic_energy": "O 84%, V 16%", "motion": "stretches V–O"}]}, "structure": {"cell": {"a": 5.517, "b": 8.229, "c": 8.998, "beta": 94.74}, "sites": [["V", "4e", 0, 0.2476, 0.25], ["V", "8f", 0.2442, 0.0624, 0.485], ["O", "8f", 0.0698, 0.0801, 0.1107], ["O", "8f", 0.0889, 0.4232, 0.1098], ["O", "8f", 0.2085, 0.2397, 0.6355]], "relaxed_in": "r²SCAN+U (U = 1 eV on V)", "starting_structure": "a calculated one from the Alexandria database"}, "ground_state": {"method": "r²SCAN+U", "program": "dft", "energy_above_hull_meV_per_atom": 66, "magnetic_order": "ferromagnetic"}, "notes_on_the_results": {"notes": ["The second strongest line, at 622 cm⁻¹, is 86% as strong as the strongest, so a small error could make them change places.", "The Born charges, as means over directions and each element's atoms, are 5.01 for V and −2.51 for O. A line's dipole needn't follow from the mean Born charges, since their principal values run from 3.34 to 8.61 for V and from −4.56 to −0.74 for O.", "The remaining notes are on the crystal's structure and ground state.", "The crystal's relaxation began in space group P1 with 18 atoms in the primitive cell, and ended within 0.03 Å of the higher symmetry of space group C2/c.", "The crystal lies 66 meV per atom above another structure of this formula, one from our own calculations in space group P2_1/c.", "Another structure of this formula, a measured one (COD 3000344) in space group P2_1/c, lies 57 meV per atom below the crystal."]}, "run_times": {"this_property": ["r²SCAN+U finite-difference Γ-point phonons with their ground state (18 atoms, 180 k-points, spin-polarised): 17 min on 16 vCPUs (Intel Xeon).", "r²SCAN+U single point with Berry-phase polarisation, 29 runs (18 atoms, 320 k-points, spin-polarised): 23 s to 2.2 min each on 16 vCPUs, summing to 33 min.", "HSE06 single point (18 atoms, 45 k-points, spin-polarised): 2.4 min on 16 vCPUs (AMD EPYC).", "HSE06 DFPT permittivity and Born charges with their ground state (18 atoms, 45 k-points, further k-points of its own for the field's response, spin-polarised): 3.7 min on 32 vCPUs (AMD EPYC).", "Together these used 16 vCPU-hours."]}}